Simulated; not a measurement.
{"formula": "CaMg2As2", "space_group": "P-3m1", "property": "band gap's change with temperature", "method": {"name": "the non-adiabatic theory of Allen, Heine and Cardona, with r²SCAN's electrons and harmonic phonons from displaced atoms in a supercell, and a learned potential's thermal expansion", "program": "VASP 6.6.1, with our DFT code for the Born charges, the electronic permittivity and the expansion's effect on the gap; UPET 0.3.1 for the learned potentials; phonopy 4.13.0 to test the phonons; and our own scripts for the force constants, the longest polar waves, Fröhlich's estimate and the expansion", "known_error": "In our tests on tetrahedral group IV, III–V and II–VI semiconductors, 12 slopes near 300 K were typically 12% off measurement, mostly too gentle, and 15 zero-point shifts 40% off (most against the values in Miglio et al., arXiv:2011.12765), mostly too large in size, but other crystals may err far more: in LiH the method missed nearly all of the gap's measured fall from 0 to 300 K."}, "notes": ["Each shift, and each change of the cell, is from the static crystal, whose atoms are at rest. A band edge's shift is positive upward in energy. The edges' wave vectors are the ground state's, and a real or warm crystal may order its valleys otherwise. Excitons, spin–orbit coupling and the phonons' anharmonicity are left out.", "The thermal expansion is by the quasi-harmonic approximation to first order, in the learned potential PET-OMAD, on a structure that the potential relaxed and DFT didn't. Its strains are put on the cell that is given, and DFT gives their effect on the gap.", "Such potentials' expansions are typically 10 to 20% off measurement, and sometimes far more, and they often err on which axis expands more.", "The phonons were calculated in one supercell, of 90 atoms and with one wave vector for its electrons, and interpolated to a mesh of 28×28×16, with a correction for longer polar waves.", "Fröhlich's binding, αħω, is what the field of the polar phonons alone would give a carrier at its band edge, and is only for comparison. Its mass is the square of the mean of √m over directions and over the edge's bands, a polar phonon's energy from the edge.", "The gap at 300 K is the ground state's gap plus the shift, so it has that gap's error.", "The remaining notes are on the crystal's structure and ground state.", "The gap in r²SCAN is typically 20 to 30% too narrow, by our tests."], "structure": {"cell": {"a": 4.347, "c": 7.116}, "sites": [["Ca", "1a", 0, 0, 0], ["Mg", "2d", "1/3", "2/3", 0.3662], ["As", "2d", "1/3", "2/3", 0.7493]], "relaxed_in": "r²SCAN", "starting_structure": "a measured one from the Crystallography Open Database"}, "values": {"slope_at_300_K_meV_per_K": -0.17, "zero_point_shift_meV": -64, "shift_at_300_K_meV": -91, "change_from_0_to_300_K_meV": -27, "band_gap_at_300_K_in_r²SCAN_eV": 1.58, "by_vibrations_at_a_fixed_lattice": {"slope_at_300_K_meV_per_K": -0.25, "zero_point_shift_meV": -70, "shift_at_300_K_meV": -115}, "by_thermal_expansion": {"slope_at_300_K_meV_per_K": 0.08, "zero_point_shift_meV": 6, "shift_at_300_K_meV": 25}, "valence_edge_at_a_fixed_lattice": {"at": "Γ", "slope_at_300_K_meV_per_K": 0.1, "zero_point_shift_meV": 30, "shift_at_300_K_meV": 48}, "conduction_edge_at_a_fixed_lattice": {"at": "M", "slope_at_300_K_meV_per_K": -0.15, "zero_point_shift_meV": -40, "shift_at_300_K_meV": -68}, "frohlich_coupling": {"hole": 0.78, "electron": 0.9}, "frohlich_binding_meV": {"hole": 26, "electron": 29}, "frohlich_mass_m_e": {"hole": 0.43, "electron": 0.56}, "mean_electronic_permittivity": 7.7, "mean_static_permittivity": 13.9, "mean_polar_phonon_meV": 33, "mean_phonon_meV": 23, "rms_displacement_along_one_axis_pm": {"Mg": {"0 K": 5.7, "300 K": 9.7}, "Ca": {"0 K": 5.4, "300 K": 10.2}, "As": {"0 K": 4.2, "300 K": 8.6}}, "volume_change_in_a_learned_potential_percent": {"0 K": 0.67, "300 K": 1.64}, "axes_change_at_300_K_in_a_learned_potential_percent": {"a": 0.45, "c": 0.72}}, "ground_state": {"method": "r²SCAN", "program": "our DFT code", "energy_above_hull_meV_per_atom": 0, "band_gap_eV": 1.67, "magnetic_order": "none"}, "notes_on_the_results": {"notes": ["A second learned potential, PET-MAD, gives its own expansion, likewise of a structure that it relaxed, which moves the gap by +2 meV at 0 K and +11 meV at 300 K, with a slope of +0.035 meV/K.", "Halving that mesh moves the shifts at 0 and 300 K by 8 and 4 meV, and the slope by 0.02 meV/K.", "In VASP's runs for the vibrations, the gap between the wave vectors of the ground state's edges is 1.66 eV before any shift."]}, "run_times": {"this_property": ["Our DFT code, r²SCAN single point, 8 runs (5 atoms): from 2 s (144 k-points) to 6 s (450 k-points) on 4 vCPUs (Intel Xeon), summing to 39 s.", "Our DFT code, r²SCAN DFPT permittivity and Born charges with their ground state (5 atoms, 144 k-points, 600-point k-mesh for the field's response in a reduced basis): 2.2 min on 4 vCPUs (Intel Xeon).", "The learned potential PET-OMAD, relaxation, and quasi-harmonic phonons in supercells (5-atom unit cell): 38 s on 4 vCPUs (AMD EPYC).", "Our DFT code, r²SCAN single point with band energies, 7 runs (5 atoms, 108 k-points, bands at 47 k-points): 3 to 5 s each on 4 vCPUs (Intel Xeon), summing to 29 s.", "The learned potential PET-MAD, relaxation, and quasi-harmonic phonons in supercells (5-atom unit cell): 91 s on 4 vCPUs (AMD EPYC)."]}}